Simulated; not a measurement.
{"formula": "TbNiSb", "space_group": "F-43m", "property": "effective masses", "method": {"name": "r²SCAN without spin–orbit coupling or phonons, as the bare bands' conductivity masses, averaged over each edge's carriers at 300 K", "program": "Our DFT code and BoltzTraP2 26.3.1", "known_error": "We have no test on the edges of a gap that may lie between d levels, whose masses depend strongly on the functional."}, "notes": ["The distance to the next band is the least at one k-point, among the states within 0.1 eV of the edge.", "Real 4f levels, which are left out, can lie within the gap, and then take the place of a band edge.", "Spin–orbit coupling splits a degenerate valence top, and in our tests on nine cubic crystals made the holes' density-of-states mass 1.8 times lighter.", "The remaining notes are on the crystal's structure and ground state.", "Tb is calculated as trivalent, with its 4f electrons held in the core, so their moment and levels are left out. Its PAW file is pslibrary's, regenerated with an added f projector that was set by agreement with VASP.", "The ground state's values with spin–orbit coupling are our DFT code's without it, plus the changes that VASP finds in r²SCAN, since our DFT code can't add it with our PAW files that hold 4f electrons in the core."], "caution": "The crystal's structure or ground state is in some doubt; see the notes after the results.", "structure": {"cell": {"a": 6.333}, "sites": [["Tb", "4a", 0, 0, 0], ["Ni", "4c", 0.25, 0.25, 0.25], ["Sb", "4b", 0.5, 0.5, 0.5]], "relaxed_in": "r²SCAN", "starting_structure": "a measured one from the Crystallography Open Database"}, "values": {"electron_mass_mₑ": 0.67, "electron_density_of_states_mass_mₑ": 2.8, "effective_density_of_conduction_states_at_300_K_per_cm3": 1.2e+20, "conduction_bottom_at": "X", "distance_to_the_next_conduction_band_eV": 2.35, "hole_mass_mₑ": 0.33, "hole_density_of_states_mass_mₑ": 1.0, "effective_density_of_valence_states_at_300_K_per_cm3": 2.6e+19, "valence_top_at": "Γ", "distance_to_the_next_valence_band_eV": 0.0}, "ground_state": {"method": "r²SCAN", "program": "our DFT code", "energy_above_hull_meV_per_atom": 0, "magnetic_order_without_4f_moments": "none"}, "notes_on_the_results": {"notes": ["Three bands meet at the valence top.", "The remaining notes are on the crystal's structure and ground state.", "Learned potentials relaxed some other structures of this formula and put them higher, and DFT didn't calculate them, so one may still be lower.", "Without spin–orbit coupling, a narrow gap in r²SCAN of a compound of Sb, Te, Hg or Tl can be too wide as well as too narrow."]}, "run_times": {"this_property": ["Our DFT code, r²SCAN single point with band energies, 6 runs (3 atoms, 7×7×7 k-mesh): from 3 s (bands at 35 k-points) to 10 s (bands at 320 k-points) on 4 vCPUs (AMD EPYC), summing to 43 s.", "BoltzTraP2, band interpolation and Boltzmann transport (3 atoms, 4 bands, 560 irreducible k-points): 31 s on 4 vCPUs (AMD EPYC).", "Together these used 4.9 vCPU-minutes."]}}